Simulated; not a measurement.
{"formula": "CsYS4", "space_group": "P4/nbm", "property": "electric field gradients and quadrupole couplings", "method": {"name": "r²SCAN+rVV10", "program": "dft", "known_error": "In our tests on 74 crystals, 83 quadrupole couplings of various elements lay typically 10% from the measured ones, and within 25% four times in five, though small ones can be far off."}, "notes": ["The gradients are for atoms at rest. Vzz is the tensor's principal value of largest size. A coupling is the size of eQVzz/h, for the isotope's tabulated quadrupole moment Q (Stone, IAEA, INDC(NDS)-0833, 2021).", "The remaining notes are on the crystal's structure and ground state.", "The gap in r²SCAN+rVV10 is typically 20 to 30% too narrow, by our tests."], "structure": {"origin_choice": 2, "cell": {"a": 5.943, "c": 8.57}, "sites": [["Cs", "2a", 0.25, 0.25, 0], ["Y", "2b", 0.25, 0.25, 0.5], ["S", "8m", 0.1248, 0.8752, 0.3119]], "relaxed_in": "r²SCAN+rVV10", "starting_structure": "a calculated one, made by putting other elements into a structure from the Materials Project or the Crystallography Open Database and relaxing it with the learned potential PET-OMat"}, "values": {"sites": {"Cs": {"Vzz_1e21_V_per_m2": -13.2, "asymmetry": 0.0, "isotope": "133Cs", "quadrupole_coupling_size_MHz": 1.09, "highest_NQR_line_MHz": 0.234}, "Y": {"Vzz_1e21_V_per_m2": 2.05, "asymmetry": 0.0}, "S": {"Vzz_1e21_V_per_m2": 25.7, "asymmetry": 0.05, "Vzz_axis": "at right angles to c (towards a neighbouring S)", "isotope": "33S", "quadrupole_coupling_size_MHz": 43.2, "highest_NQR_line_MHz": 21.6}}}, "ground_state": {"method": "r²SCAN+rVV10", "program": "dft", "energy_above_hull_meV_per_atom": 2, "magnetic_order": "none"}, "notes_on_the_results": {"notes": ["Among the atoms of S, Vzz lies along 2 different directions.", "By Löwdin's projections, S's p orbital along the axis of Vzz holds 1.05 electrons, and the two across it 1.71 each on average. These counts move charge from anions to cations, so they compare only between sites with like neighbours, and to about 0.03 electron. In our tests such counts followed large changes of a gradient, but not always those of about 10%."]}, "run_times": {"this_property": ["r²SCAN+rVV10 single point with electric field gradients (12 atoms, 150 k-points): 16 s on 4 vCPUs (Intel Xeon).", "r²SCAN+rVV10 single point (12 atoms, 150 k-points): 22 s on 4 vCPUs (Intel Xeon).", "Together these used 2.5 vCPU-minutes."]}}